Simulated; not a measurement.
{"formula": "Sr2FeOsO6", "space_group": "Fm-3m", "property": "relaxed structure and formation energy", "method": {"name": "r²SCAN+U (U = 2.5 eV on Fe)", "program": "dft", "known_error": "On oxides and halides with a U in our tests, it missed measured formation enthalpies by 0.03 eV per atom and volumes by 1% on average. Its competing phases and elements may have used any of our builds. Put on one zero, their energies agreed within 0.13 meV per atom in nine of ten, but about one magnetic run in fifty ended in another state."}, "notes": ["The values with spin–orbit coupling rest on a further run, with no atom moved and the spins started along c. All the others leave it out.", "The hull is built from a list of measured and predicted phases of these elements, in the same method. Most of those were relaxed by a learned potential and then loosely by DFT, which in a few left the potential's cell as it was.", "The energies of the metals with a U, and of O₂, F₂ and Cl₂, each have a shift that is fitted to measured formation enthalpies.", "The formation energy is relative to fcc Sr (ferromagnetic in r²SCAN, unlike the real metal; the moments lower that metal by about 8 meV per Sr atom), Fe's fitted energy, hcp Os and O₂'s fitted energy.", "A real form can lie above another if it is made at high pressure or temperature. DFT can also misrank two forms, as r²SCAN puts rutile above anatase, and hcp Co above bcc.", "Its gap is called direct or indirect in the zone of the magnetic cell, which is twice as large as the crystal's primitive cell and folds its bands.", "The magnetic orders were compared without spin–orbit coupling, which is strong on Os, and can change which is lowest.", "r²SCAN+U can choose the wrong magnetic order, or give one to a crystal that really has none."], "caution": "Some of these results are doubtful; see the notes after them.", "structure": {"cell": {"a": 7.88}, "sites": [["Sr", "8c", 0.25, 0.25, 0.25], ["Fe", "4a", 0, 0, 0], ["Os", "4b", 0.5, 0.5, 0.5], ["O", "24e", 0.2531, 0, 0]], "relaxed_in": "r²SCAN+U (U = 2.5 eV on Fe)", "before_relaxation": {"source": "a calculated one from the Materials Project", "space_group": "Fm-3m", "cell": {"a": 7.962}, "sites": [["Sr", "8c", 0.25, 0.25, 0.25], ["Fe", "4a", 0, 0, 0], ["Os", "4b", 0.5, 0.5, 0.5], ["O", "24e", 0.2528, 0, 0]]}}, "values": {"formation_energy_eV_per_atom": -2.296, "energy_above_hull_meV_per_atom": 8, "band_gap_eV": 0.65, "gap_is_direct": false, "least_direct_gap_eV": 1.05, "density_g_per_cm3": 7.02, "volume_Å3_per_atom": 12.23, "magnetic_order": "antiferromagnetic", "kind_of_order_is_decided_in_this_method": true, "net_moment_μB_per_formula_unit": 0.0, "formation_energy_with_spin_orbit_eV_per_atom": -2.298, "band_gap_with_spin_orbit_eV": 0.59, "dimensions_of_bonding": 3, "is_polar": false, "nearest_neighbours_Å": {"Os–O": 1.95, "Fe–O": 1.99, "Sr–O": 2.79}, "neighbours": {"Sr": "12 O at 2.79 Å [SrO₁₂ cuboctahedron]", "Fe": "6 O at 1.99 Å [FeO₆ octahedron]", "Os": "6 O at 1.95 Å [OsO₆ octahedron]", "O": "1 Os at 1.95 Å, 1 Fe at 1.99 Å (Os–O–Fe 180°) and 4 Sr at 2.79 Å"}, "shortest_distances_of_other_pairs_Å": {"Sr–Fe": 3.41, "Sr–Os": 3.41, "Sr–Sr": 3.94, "Fe–Os": 3.94}, "lowest_mixture_of_other_formulas": [{"formula": "Sr4FeOsO8", "space_group": "Cmmm", "share_of_atoms": 0.467, "formation_energy_eV_per_atom": -2.543, "structure_is_by_analogy": true}, {"formula": "Sr2Os2O7", "space_group": "Imma", "share_of_atoms": 0.367, "formation_energy_eV_per_atom": -2.081, "structure_is_by_analogy": true}, {"formula": "Fe2O3", "space_group": "R-3c", "share_of_atoms": 0.167, "formation_energy_eV_per_atom": -1.703, "structure_is_from": "the Materials Project"}], "energy_above_that_mixture_meV_per_atom": -63}, "notes_on_the_results": {"notes": ["A learned potential took the relaxation's first steps, and DFT finished it. Its relaxation looked for no distortion of lower symmetry, except any that an order of spins or orbitals brings. A separate calculation of its harmonic phonons, in the same method, gave an imaginary mode. That may mean that the crystal would distort at 0 K, but in a metal or a magnet it can also be only an error of that calculation. These values are for the structure as given.", "Through its 12 O, Sr shares faces with 6 Sr, 4 Fe and 4 Os, and corners with 12 Sr. Through its 6 O, Fe shares faces with 8 Sr, and corners with 6 Os. Through its 6 O, Os shares faces with 8 Sr, and corners with 6 Fe.", "The crystal lies 8 meV per atom above another structure of this formula, one from our own calculations in space group I4/m. That structure has a formation energy of −2.304 eV per atom and 12.2 Å³ per atom, and is listed with 10 atoms in its primitive cell. On its own mesh of k-points, that structure's gap is 1.0 eV in r²SCAN+U (a full calculation may find another magnetic order, and a gap that differs by about 1 eV).", "The relaxed crystal is itself among the listed phases, one from the Materials Project, and the Materials Project or the COD lists a sample in its space group.", "In its magnetic order, a distortion strains the crystal by up to 0.8%, which is averaged out in the structure that is given. Before that averaging, Fe has 6 O (4 at 1.98 and 2 at 2.02 Å).", "Occupations of the d shells' natural orbitals, out of 1 for each spin, with U = 2.5 eV on Fe: Fe, majority 1.00 × 2, 0.99 × 3 and minority 0.20 × 2, 0.15 × 3.", "The crystal has moments on Os, which has no U, and in our tests on such compounds the gap in r²SCAN+U was typically a third of HSE06's."]}, "run_times": {"relaxation_and_ground_state": ["r²SCAN+U single point, 12 runs: from 6 s (10 atoms, 4×4×4 k-mesh, spin-polarised) to 23 s (20 atoms, 108 k-points, spin-polarised, light settings) on 4 vCPUs (AMD EPYC), summing to 2.7 min.", "r²SCAN+U single point, 5 runs (spin-polarised): from 11 s (20 atoms, 256 k-points) to 19 s (20 atoms, 392 k-points) on 16 vCPUs (AMD EPYC), summing to 71 s.", "r²SCAN+U search for the lowest filling of the orbitals (10 atoms, 3×3×3 k-mesh, spin-polarised, light settings): 35 s on 4 vCPUs (AMD EPYC).", "r²SCAN+U relaxation, 4 runs (spin-polarised): from 7 s (10 atoms, 7×7×7 k-mesh, 5 steps) to 19 s (20 atoms, 108 k-points, 6 steps) on 16 vCPUs (AMD EPYC), summing to 54 s.", "r²SCAN+U relaxation (10 atoms, 6×6×6 k-mesh, spin-polarised, 5 steps): 15 s on 4 vCPUs (AMD EPYC).", "r²SCAN+U single point with band energies, 2 runs (20 atoms, 256 k-points, spin-polarised): 16 s (bands at 22 k-points) and 28 s (bands at 78 k-points) on 16 vCPUs (AMD EPYC).", "r²SCAN+U single point with band energies (20 atoms, 64 k-points, bands at 12 k-points, spin-polarised): 24 s on 4 vCPUs (AMD EPYC).", "r²SCAN+U+SOC single point with band energies (20 atoms, 64 k-points, bands at 12 k-points): 79 s on 16 vCPUs (AMD EPYC).", "Together these used 82 vCPU-minutes."]}}